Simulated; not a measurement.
{"formula": "CeCo3B2", "space_group": "P6/mmm", "property": "the elastic constants, and the bulk, shear and Young's moduli, in HSE06+D3", "method": {"name": "small strains in HSE06, starting from the crystal as relaxed in HSE06+D3", "program": "dft", "run_in": "HSE06+D3", "in_general": "The crystal is relaxed in HSE06, with D3 dispersion if its ground state is in HSE06+D3 or has layers, chains or molecules, and strained slightly along each independent direction, in its magnetic order. Each cell's atoms are relaxed on a coarse k-mesh, and r²SCAN's change of stress on a fine one corrects for that, except in magnetic, correlated or nearly gapless insulators. The moduli are Hill's means at 0 K. The DFT code relaxes the crystal and each strained cell's atoms, and gives the stresses. Our own scripts combine them and fit the constants."}, "caution": "Some of these results are doubtful; see the notes after them.", "structure": {"cell": {"a": 5.127, "c": 2.861}, "sites": [["Ce", "1a", 0, 0, 0], ["Co", "3g", 0.5, 0, 0.5], ["B", "2c", "1/3", "2/3", 0]], "relaxed_in": "HSE06+D3", "starting_structure": "a measured one from the Crystallography Open Database"}, "values": {"bulk_modulus_in_HSE06+D3_in_GPa": 151, "shear_modulus_in_HSE06+D3_in_GPa": 133, "Young's_modulus_in_HSE06+D3_in_GPa": 308}, "notes_on_the_results": {"notes": ["The DFT code strained the relaxed crystal in HSE06+D3. Its largest moment is 1.24 μB. Its stresses are corrected for a coarse k-mesh by runs of r²SCAN+rVV10. r²SCAN has next to no gap there, so that correction is rough. HSE06 is poor for d metals. In a magnetic alloy or element, HSE06+D3 has several states of the d orbitals, and one of lower symmetry may lie below this one. In our tests in HSE06 one did in four of eight such metals, by 0.04 to 0.21 eV per atom.", "Elastic constants in GPa (atoms relaxed under strains of about 2%, x along a and y in the plane of a and b, averaged over magnetic domains): C₁₁ = 306, C₁₂ = 58.2, C₁₃ = 79.5, C₃₃ = 312, C₄₄ = 156.", "A polycrystal, by Hill's mean: bulk modulus 151 GPa, shear modulus 133 GPa, Young's modulus 308 GPa, Poisson's ratio 0.16.", "With 324 k-points on the coarse mesh in place of 225, the bulk and shear moduli are 147 and 131 GPa, and single strains' stiffnesses move by up to 5%.", "Held at the hybrid's lattice and not its own, and with its atoms relaxed, r²SCAN+rVV10 gives a bulk modulus of 211 GPa and a shear modulus of 129 GPa."], "on_the_method": {"caveats": ["The DFT code strained the relaxed crystal in HSE06+D3. Its largest moment is 1.24 μB. Its stresses are corrected for a coarse k-mesh by runs of r²SCAN+rVV10.", "With 324 k-points on the coarse mesh in place of 225, the bulk and shear moduli are 147 and 131 GPa, and single strains' stiffnesses move by up to 5%.", "r²SCAN has next to no gap there, so that correction is rough. HSE06 is poor for d metals. In a magnetic alloy or element, HSE06+D3 has several states of the d orbitals, and one of lower symmetry may lie below this one. In our tests in HSE06 one did in four of eight such metals, by 0.04 to 0.21 eV per atom."]}}, "run_times": {"this_calculation": ["r²SCAN+rVV10 relaxation in a fixed cell for the elastic constants, 14 runs (6 atoms, 4,056 k-points, spin-polarised): from 1.7 min (3 steps) to 6.5 min (4 steps) on 16 vCPUs, summing to 54 min.", "HSE06+D3 relaxation in a fixed cell for the elastic constants, 7 runs (6 atoms, 225 k-points, spin-polarised): from 2.6 min (2 steps) to 10 min (3 steps) on 16 vCPUs, summing to 44 min.", "r²SCAN+rVV10 single point for the elastic constants, 26 runs (6 atoms, spin-polarised): from 18 s (225 k-points) to 51 s (324 k-points) on 4 vCPUs (AMD EPYC), summing to 14 min.", "r²SCAN+rVV10 single point for the elastic constants, 14 runs (6 atoms, 4,056 k-points, spin-polarised): 39 s to 3.2 min each on 16 vCPUs, summing to 21 min.", "HSE06+D3 single point for the elastic constants, 6 runs (6 atoms, 324 k-points, spin-polarised): 5.1 to 14 min each on 16 vCPUs, summing to 54 min.", "Together these used 47 vCPU-hours."]}}